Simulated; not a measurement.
{"formula": "Sr2Ag(BO3)2", "space_group": "C2/m", "property": "lattice thermal conductivity", "of": {"temperature_K": 300}, "method": {"name": "the phonons' Boltzmann equation with three-phonon, four-phonon and isotope scattering but none by spins, and wave-like tunnelling between branches, on forces from r²SCAN", "program": "The DFT code, phono3py 4.13 and FourPhonon 1.3, with our own scripts for the force constants", "known_error": "In our test of r²SCAN near 300 K on 44 crystals that are bonded in three dimensions, it lay typically 13% above single crystals' measured values and 50% above polycrystals', and one in ten was off by a factor of 2. None of those was a metal or a magnet, or held hydrogen."}, "notes": ["The crystal is taken as perfectly ordered, and any mixing of its elements on one kind of site, as in a solid solution, would usually lower the conductivity, and greatly if their masses differ widely.", "The conductivity is a mean over directions, for the perfect lattice as it is at 0 K, whether or not that survives to this temperature.", "The strongest bonds set the cubic forces' share, which says little of a loosely held atom.", "The carriers' medians are weighted by the heat that each mode carries, and that of the free path needn't be the product of the other two. These medians follow whichever modes still carry the heat, so more scattering can raise them.", "The carriers' speed along a direction is only its part that way, and the figures that name no direction are of the mean.", "Branches are counted from the lowest at each wavevector.", "The phonons' mesh has 810 wavevectors, and a listed mode's share of the heat is that of all its equivalent wavevectors together. The modes nearest Γ also stand for the longer waves that the mesh misses, so their shares, and those of the lowest frequencies, depend on the mesh.", "Tunnelling between branches is in the conductivity, and is left out of the shares of the heat and of the medians.", "An element's sites are numbered in the order in which the structure lists them.", "The heat capacity and the diffusivity too are the vibrations' alone.", "Wavevectors q are in the reciprocal axes of the conventional cell.", "The remaining notes are on the crystal's structure and ground state.", "r²SCAN can choose the wrong magnetic order, or give one to a crystal that really has none."], "caution": "Some of these results are doubtful; see the notes after them.", "values": {"conductivity_W_per_m_K": 2.6, "conductivity_by_axis_W_per_m_K": {"a": 1.3, "b": 3.1, "c": 3.0}, "principal_conductivities_W_per_m_K": [1.3, 3.1, 3.2], "isotopically_pure_conductivity_W_per_m_K": 2.6, "conductivity_in_100_nm_grains_W_per_m_K": 2.1, "conductivity_by_axis_within_one_100_nm_grain_W_per_m_K": {"a": 1.1, "b": 2.8, "c": 2.4}, "frequency_below_which_heat_is_carried_in_100_nm_grains_cm-1": {"50%": 73, "90%": 312}, "percent_of_heat_by_the_lowest_three_branches_in_100_nm_grains": 63, "lattice_thermal_diffusivity_mm2_per_s": 1.1, "isochoric_heat_capacity_MJ_per_m3_K": 2.31, "heat_carriers": {"median_free_path_nm": 9.7, "median_speed_km_per_s": 2.4, "median_lifetime_ps": 3.7, "percent_of_heat_capacity_that_carries_half_the_heat": 1.7}, "heat_carriers_along_the_best_direction": {"median_speed_km_per_s": 2.1, "median_lifetime_ps": 5.5, "percent_of_heat_capacity_that_carries_half_the_heat": 0.53}, "heat_carriers_along_the_worst_direction": {"median_speed_km_per_s": 1.4, "median_lifetime_ps": 3.4, "percent_of_heat_capacity_that_carries_half_the_heat": 0.81}, "frequency_below_which_heat_is_carried_cm-1": {"50%": 63, "90%": 284}, "percent_of_heat_by_frequency_cm-1": {"0 to 50": 35, "50 to 100": 36, "100 to 150": 11, "150 to 200": 4, "200 to 250": 2, "250 to 300": 3, "300 to 350": 4, "350 to 400": 4, "over 400": 2}, "percent_of_heat_by_branch": {"1": 16, "2": 26, "3": 27, "4": 4, "5": 3, "6": 2, "7 to 33": 22}, "modes_that_carry_the_most_heat": [{"branch": 3, "at": "q = (0, 0, 1/9)", "equivalent_wavevectors": 2, "frequency_cm-1": 38, "speed_km_per_s": 5.6, "lifetime_ps": 22, "percent_of_heat": 3.8}, {"branch": 1, "at": "q = (0, 0, 1/9)", "equivalent_wavevectors": 2, "frequency_cm-1": 16, "speed_km_per_s": 2.4, "lifetime_ps": 75, "percent_of_heat": 2.3}, {"branch": 2, "at": "q = (0, 1/9, 1/9)", "equivalent_wavevectors": 4, "frequency_cm-1": 34, "speed_km_per_s": 3.3, "lifetime_ps": 19, "percent_of_heat": 2.1}, {"branch": 3, "at": "q = (1/5, 0, −1/9)", "equivalent_wavevectors": 2, "frequency_cm-1": 34, "speed_km_per_s": 4.5, "lifetime_ps": 16, "percent_of_heat": 2.0}, {"branch": 2, "at": "q = (1/5, 1/9, 0)", "equivalent_wavevectors": 4, "frequency_cm-1": 29, "speed_km_per_s": 2.9, "lifetime_ps": 20, "percent_of_heat": 1.7}, {"branch": 3, "at": "q = (0, 1/9, 0)", "equivalent_wavevectors": 2, "frequency_cm-1": 48, "speed_km_per_s": 6.2, "lifetime_ps": 6.7, "percent_of_heat": 1.7}, {"branch": 3, "at": "q = (1/5, 0, 0)", "equivalent_wavevectors": 2, "frequency_cm-1": 31, "speed_km_per_s": 4.1, "lifetime_ps": 16, "percent_of_heat": 1.6}, {"branch": 3, "at": "q = (0, 1/9, 1/9)", "equivalent_wavevectors": 4, "frequency_cm-1": 58, "speed_km_per_s": 5.5, "lifetime_ps": 4.9, "percent_of_heat": 1.6}], "heat_capacity_weighted_anharmonic_linewidth_percent_of_frequency": 3.5, "cubic_forces_at_classical_thermal_displacements_percent_of_harmonic": 15, "four_phonon_percent_of_heat_carrying_phonons_scattering": 14, "tunnelling_percent_of_conductivity": 11}, "structure": {"cell": {"a": 9.93, "b": 5.082, "c": 6.097, "beta": 115.68}, "sites": [["Ag", "2a", 0, 0, 0], ["Sr", "4i", 0.1996, 0, 0.7], ["B", "4i", 0.4793, 0, 0.2474], ["O", "4i", 0.3291, 0, 0.1569], ["O", "8j", 0.0641, 0.27, 0.2985]], "relaxed_in": "r²SCAN", "starting_structure": "a calculated one, made by putting other elements into a structure from the Materials Project or the Crystallography Open Database and relaxing it with the learned potential PET-OMat"}, "ground_state": {"method": "r²SCAN", "program": "dft", "energy_above_hull_meV_per_atom": 13, "magnetic_order": "antiferromagnetic"}, "notes_on_the_results": {"notes": ["The force constants were fitted to the forces in 64 randomly displaced supercells, without the long-range forces of Born charges, which couldn't be calculated.", "The direction of the lowest principal value lies 8° from a.", "The forces are those of the antiferromagnetic state that was calculated, at 0 K. Its spins then have less symmetry than the crystal, so the fit averages the force constants over their domains, and misses the harmonic forces by 1.4%. Heat that the spins carry is left out, and so is their scattering of phonons. That scattering would lower the lattice's part, above all where the spins are disordered. In our test at 300 K, MnF₂, MnO and MnTe, and NiO and Fe₂O₃ with a U, came out at 0.7 to 1.4 times their measured conductivities, but Cr₂O₃ at 3.4 times.", "The conductivity would be 17% higher without four-phonon scattering, and 1% lower in the relaxation-time approximation.", "Our own correction for the longest sound waves, which phono3py's mesh samples poorly, gives 10% of the conductivity.", "The grains' walls are taken to scatter every phonon. The conductivity in grains includes 0.27 W/(m K) of tunnelling, which was calculated again with the walls' scattering added to the modes' widths. The values by axis within one grain include tunnelling.", "Tunnelling isn't calculated again for the mean values without four-phonon scattering and with one isotope of each element, but is held at 0.27 W/(m K).", "By the fitted force constants, the lowest optical mode at Γ is 117 cm⁻¹, moving the atoms mostly along b, with 70% of its kinetic energy on Sr and 29% on O (29% on O2); and the lowest mode of the waves that double the cell, at the zone-boundary point q = (1, 0, 0), is 46 cm⁻¹, with 66% of its kinetic energy on Sr and 34% on O (27% on O2). A mode can be low because its atoms are heavy, so these shares needn't show which atom is held most loosely.", "A separate calculation of its harmonic spectrum, by frozen waves, found no imaginary mode at its own wavevectors.", "The remaining notes are on the crystal's structure and ground state.", "Without a U, the gap in r²SCAN of a compound with moments on an open d shell can be several times too narrow."]}, "run_times": {"this_property": ["Drawing of randomly displaced supercells: 2 s on 4 vCPUs (Intel Xeon).", "r²SCAN single point, 68 runs (spin-polarised): from 11 s (66 atoms, 2×2×2 k-mesh) to 69 s (110 atoms, 12 k-points) on 16 vCPUs (AMD EPYC), summing to 37 min.", "PBEsol+U single point, 4 runs (22 atoms, spin-polarised): from 8 s (18 k-points, light settings) to 19 s (36 k-points) on 4 vCPUs (AMD EPYC), summing to 52 s.", "PBEsol+U single point, 2 runs (22 atoms, 144 k-points, spin-polarised): 17 to 19 s each on 16 vCPUs (AMD EPYC).", "PBEsol+U search for the lowest filling of the orbitals, 2 runs (22 atoms, 12 k-points, spin-polarised, light settings): 12 to 16 s each on 4 vCPUs (AMD EPYC).", "PBEsol+U relaxation (22 atoms, 72 k-points, spin-polarised, 7 steps): 19 s on 16 vCPUs (AMD EPYC).", "PBEsol+U single point with band energies, 3 runs (22 atoms, 144 k-points, spin-polarised): from 13 s (bands at 15 k-points) to 46 s (bands at 275 k-points) on 16 vCPUs (AMD EPYC), summing to 85 s.", "PBEsol+U DFPT permittivity and Born charges with their ground state (22 atoms, 144 k-points, 864-point k-mesh for the field's response in a reduced basis, spin-polarised): 9.5 min on 32 vCPUs (Intel Xeon).", "PBEsol+U DFPT permittivity and Born charges with their ground state, out of memory (22 atoms, 576 k-points, spin-polarised): 44 min on 32 vCPUs (AMD EPYC).", "phono3py and FourPhonon, phonon Boltzmann transport with three-phonon scattering and randomly sampled four-phonon processes, after a fit of force constants to given forces (11 atoms, 810 three-phonon q-points): 5.6 min on 16 vCPUs (Intel Xeon).", "Together these used 41 vCPU-hours."]}}